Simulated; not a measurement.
{"formula": "CaMnIrP2", "space_group": "I-4m2", "property": "plasma frequency and Fermi velocity", "method": {"name": "r²SCAN", "program": "The DFT code and BoltzTraP2 26.3.1", "known_error": "In our tests on 28 metals, its plasma frequencies missed the measured ones by 13% in the median and were mostly too high, most of all in the magnets Fe and FeSn, at 1.7 and 2.6 times the measured."}, "notes": ["BoltzTraP2 interpolated the bands from 240 irreducible k-points. The sums over the Fermi surface are at 300 K, without spin–orbit coupling, averaged over magnetic domains. The plasma frequency is Drude's, unscreened. All electrons are taken to have one mean free path λ, which isn't calculated. Correlations that make electrons heavier are left out.", "These are the figures of the magnetic order that is given, and can change much with that order.", "The remaining notes are on the crystal's structure and ground state.", "r²SCAN can give a metal moments that are too large, or that the real one lacks, and can choose the wrong order."], "structure": {"cell": {"a": 4.026, "c": 9.843}, "sites": [["Ca", "2a", 0, 0, 0], ["Mn", "2c", 0, 0.5, 0.25], ["Ir", "2d", 0, 0.5, 0.75], ["P", "4e", 0, 0, 0.38]], "relaxed_in": "r²SCAN", "starting_structure": "a calculated one from the Alexandria database"}, "values": {"plasma_frequency_eV": 2.38, "rms_fermi_velocity_1e5_m_per_s": 3.41, "resistivity_times_mean_free_path_1e-16_ohm_m2": 32.8, "lowest_plasma_frequency_eV": 2.09, "highest_plasma_frequency_eV": 2.51, "resistivity_times_mean_free_path_along_best_axis_1e-16_ohm_m2": 31.4, "resistivity_times_mean_free_path_along_worst_axis_1e-16_ohm_m2": 35.9}, "ground_state": {"method": "r²SCAN", "program": "dft", "energy_above_hull_meV_per_atom": 122, "magnetic_order": "antiferromagnetic"}, "notes_on_the_results": {"notes": ["The plasma frequency is 2.51 eV in the ab plane and 2.09 along c, with a root mean square of 2.38. On their own k-mesh, these sums have 0.30 states per eV and atom at the Fermi level.", "The resistivity times λ is 31.4 × 10⁻¹⁶ Ω m² in the ab plane and 35.9 along c, with a harmonic mean of 32.8."]}, "run_times": {"this_property": ["r²SCAN single point with band energies, 3 runs (10 atoms, 576 k-points, spin-polarised): from 21 s (bands at 84 k-points) to 42 s (bands at 320 k-points) on 16 vCPUs (AMD EPYC), summing to 1.7 min.", "BoltzTraP2, band interpolation and Boltzmann transport, 2 runs (10 atoms, 8 bands): 3 s (84 irreducible k-points) and 3 s (240 irreducible k-points) on 4 vCPUs (AMD EPYC).", "Together these used 27 vCPU-minutes."]}}